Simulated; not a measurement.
{"formula": "NiRhTe4", "space_group": "P2/m", "property": "optical response and colour of a metal", "method": {"name": "r²SCAN+rVV10", "program": "dft", "known_error": "In our tests on 21 metals, its reflectance near 633 nm missed the measured one by 4 percentage points in the median, but by 19 to 28 in copper, TiN and AuAl₂, and in an earlier test by 38 in VN."}, "notes": ["The spectrum is that of independent particles, without local fields or spin–orbit coupling. The free electrons' damping isn't calculated, but taken as 0.1 eV. The transitions between bands are smeared by 0.1 eV, and their lifetimes, which would smooth peaks and dips, are left out.", "A reflectance is a flat surface's at normal incidence, and the colour is that of its mirror reflection in daylight. They and ε are means over polarisations. The film is free-standing and has that mean ε, and the sunlight is AM1.5G. The sphere is far smaller than the wavelength, and a value for a range is a mean over photon energy.", "Local fields would change ε most for light polarised perpendicular to its layers.", "The lowest plasmon is taken as the first energy at which ε₁ rises through zero with an ε₂ under 2, or under 5 if that zero is sharp. The strongest peak of energy loss can lie far higher. Over 8 eV ε₁ often grazes zero, so the plasmon can be many eV wide, and another zero could have counted. Its energy hasn't been tested against measurement."], "structure": {"cell": {"a": 5.296, "b": 3.915, "c": 6.767, "beta": 89.79}, "sites": [["Ni", "1a", 0, 0, 0], ["Rh", "1f", 0, 0.5, 0.5], ["Te", "2m", 0.2566, 0, 0.6687], ["Te", "2n", 0.2392, 0.5, 0.1592]], "relaxed_in": "r²SCAN+rVV10", "starting_structure": "a calculated one from the Alexandria database"}, "values": {"unscreened_plasma_energy_of_free_electrons_eV": 4.01, "least_unscreened_plasma_energy_over_polarisations_eV": 3.07, "polarisation_of_plasmon_and_onset": "in the direction in which the crystal conducts best", "lowest_plasmon_eV": 18.73, "interband_onset_eV": null, "reflectance_percent": {"450 nm": 57, "550 nm": 61, "633 nm": 61, "650 nm": 61}, "permittivity_at_633_nm": {"ε1": -5.6, "ε2": 24}, "interband_ε2": {"0.5 eV": 56, "0.75 eV": 44, "1 eV": 35, "1.25 eV": 32, "1.5 eV": 30, "2 eV": 23, "3 eV": 9.9, "5 eV": 5.7}, "plasmonic_quality_−ε1/ε2_at_633_nm": 0.23, "colour_CIELAB": {"L*": 82, "a*": 0, "b*": 3, "C*": 3}, "sunlight_absorbed_by_an_opaque_piece_percent": 39, "daylight_through_a_10_nm_film_percent": 22, "width_of_hyperbolic_range_eV": 0.0, "absorption_of_a_small_sphere_in_water_um2_per_um3": {"400 to 700 nm": 17, "700 to 1350 nm": 4.4}, "mean_interband_ε2_from_800_to_2500_nm": 39}, "ground_state": {"method": "r²SCAN+rVV10", "program": "dft", "energy_above_hull_meV_per_atom": 4, "magnetic_order": "none"}, "notes_on_the_results": {"notes": ["The free electrons' plasma energy is 4.01 eV (4.5 along b, 4.3 at 12° from c and 3.1 at 11° from a). The plasmon is given for light polarised in the direction in which the crystal conducts best. That polarisation's ε₁ first rises through zero at 4.63 eV, but with an ε₂ of 5.0 that is too damped to count as a plasmon. With such a loss a zero counts only if its width is under a fifth of its energy, and this one's width is 4.02 eV. The lowest zero that is sharp, or has little loss, is the plasmon at 18.73 eV.", "Up to 8 eV, the mean ε₂ of the transitions between bands has a local peak of 58 at 0.6 eV. For light polarised in the direction in which the crystal conducts best, the ε₂ of the transitions between bands is already over 1 at 0.3 eV, the lowest energy that is looked at, so no onset is given. A clear window, in which it stays under 1 just above the plasmon, is looked for only where the plasmon lies under 5 eV.", "At 633 nm, depending on the polarisation, the reflectance runs from 57 to 64%, a contrast of 7 points.", "The absorption of a small sphere of it in water has no strong, clear peak between 0.5 and 5 eV, but rises to 75 μm² per μm³ by 5 eV. The sphere's plasmon needs ε₁ near −3.5 and a small ε₂.", "From 5.03 eV to 8 eV, the highest that is looked at, ε₁ is negative for one polarisation and positive for another, and that is the widest of several such stretches. But to count as hyperbolic it has to be larger in size than ε₂ in both, and no such range is 0.05 eV wide. Within that stretch it comes nearest at 6.68 eV, where ε is −0.91 + 3.9i along a and 1.4 + 6.0i along b."]}, "run_times": {"this_property": ["r²SCAN+rVV10 single point with independent-particle optics (6 atoms, 420 k-points, 210-point k-mesh for the optics, 100 bands, k·p interpolation between the k-points): 88 s on 4 vCPUs (AMD EPYC)."]}}